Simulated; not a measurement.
{"material": "Ta(110) on Mo₂N(001) (anti-anatase structure)", "family": "metal films on ceramics with which they would react", "design": {"metal": "Ta(110)", "substrate": "Mo2N(001)"}, "interface": "Ta(110) on Mo₂N(001) (anti-anatase structure)", "metal_structure": "bcc", "model": "A clean film on a clean face, at 0 K. It is strained to a common cell with at least six of its atoms to a layer, and never to a smaller one or a multiple of that, even where the two lattices match, so it usually meets the face at many different sites. The work of adhesion is the work to part them, or twice the metal's surface energy if that is less. The contact angle follows from it by the Young–Dupré equation.", "method": "r²SCAN+rVV10 with PAW at 450 eV, in the DFT code. The learned potential PET-MAD searched for the face's reconstruction and the film's placing, and DFT relaxed the lowest that it found, with the ceramic's lower half held and the film's outer layers rigid. There is no dipole correction. Each material's crystal and surface energy, and an insulator's band edges, were calculated once beforehand, and aren't among this design's timed runs.", "check_against_measurements": {"summary": "This method failed its check. On 45 pairs that would react, changes in the work of adhesion were 1.3 J/m² from those of liquid drops, mostly read at second hand, where 0.45 was allowed and predicting none gives 0.94. Under half of the large changes had the right sign. The drops' works were divided by 0.78, for temperature. A real drop lies on the products of its reaction, while this film lies on the unreacted crystal. The angle was not scored, and the height and any barrier are unchecked.", "properties": {}}, "work_of_adhesion_J_per_m2": 4.71, "work_to_part_J_per_m2": 4.71, "work_to_part_before_sides_relax_J_per_m2": 5.65, "work_to_part_by_PET_MAD_J_per_m2": 4.03, "given_back_as_sides_relax_J_per_m2": {"film": 0.17, "ceramic": 0.77}, "contact_angle_degrees": 50, "metal_surface_energy_J_per_m2": 2.86, "ceramic_surface_energy_mean_of_both_faces_J_per_m2": 2.3, "first_layer_above_highest_ceramic_atom_angstrom": 1.37, "first_layer_to_nearest_ceramic_atom": {"Ta–Mo": {"least_angstrom": 2.56, "mean_angstrom": 2.71, "film_atoms": 12, "film_atoms_near_the_least": 11, "near_means_within_angstrom": 0.35}, "Ta–N": {"least_angstrom": 2.14, "mean_angstrom": 2.43, "film_atoms": 12, "film_atoms_near_the_least": 10, "near_means_within_angstrom": 0.35}}, "in_the_top_angstrom_of_a_cell_of_the_bare_face": "1 N and 2 Mo", "area_angstrom2": 90.2, "film_principal_strains": [0.019, -0.0392], "angle_as_laid_between_film_shortest_in_plane_bond_and_face_shortest_repeat_degrees": 7.1, "k_mesh": [3, 3, 1], "crystals": ["Mo₂N is indexed in I41/amd, with a = 4.248 Å, c = 7.903 Å, as DFT relaxed it. It started from the Crystallography Open Database's entry 1541975, which PET-MAD relaxed first."], "structure_relaxed_by_PET_MAD": {"cell_angstrom": [[4.248, 8.495, 0.0], [-8.495, 4.248, 0.0], [0.0, 0.0, 30.643]], "elements": ["Mo", "Mo", "Mo", "Mo", "Mo", "N", "N", "N", "N", "N", "Mo", "Mo", "Mo", "Mo", "Mo", "Mo", "Mo", "Mo", "Mo", "Mo", "N", "N", "N", "N", "N", "Mo", "Mo", "Mo", "Mo", "Mo", "Mo", "Mo", "Mo", "Mo", "Mo", "N", "N", "N", "N", "N", "Mo", "Mo", "Mo", "Mo", "Mo", "Mo", "Mo", "Mo", "Mo", "Mo", "N", "N", "N", "N", "N", "Mo", "Mo", "Mo", "Mo", "Mo", "Mo", "Mo", "Mo", "Mo", "Mo", "N", "N", "N", "N", "N", "Mo", "Mo", "Mo", "Mo", "Mo", "Mo", "Mo", "Mo", "Mo", "Mo", "N", "N", "N", "N", "N", "Mo", "Mo", "Mo", "Mo", "Mo", "Ta", "Ta", "Ta", "Ta", "Ta", "Ta", "Ta", "Ta", "Ta", "Ta", "Ta", "Ta", "Ta", "Ta", "Ta", "Ta", "Ta", "Ta", "Ta", "Ta", "Ta", "Ta", "Ta", "Ta", "Ta", "Ta", "Ta", "Ta", "Ta", "Ta", "Ta", "Ta", "Ta", "Ta", "Ta", "Ta", "Ta", "Ta", "Ta", "Ta", "Ta", "Ta", "Ta", "Ta", "Ta", "Ta", "Ta", "Ta"], "positions_angstrom": [[-4.236, 4.249, 5.77], [-4.236, 8.496, 5.77], [-8.483, 4.249, 5.77], [0.012, 4.249, 5.77], [0.012, 8.496, 5.77], [-4.248, 6.371, 5.5], [-4.248, 10.618, 5.5], [-0.001, 2.123, 5.5], [-0.001, 6.371, 5.5], [-0.001, 10.618, 5.5], [-2.124, 6.373, 5.861], [-2.124, 10.621, 5.861], [-6.372, 6.373, 5.861], [2.124, 6.373, 5.861], [-2.124, 2.125, 5.861], [-2.12, 4.246, 7.546], [-2.12, 8.494, 7.546], [-6.368, 4.246, 7.546], [-6.368, 8.494, 7.546], [2.127, 8.494, 7.546], [-4.248, 4.247, 7.765], [-4.248, 8.495, 7.765], [4.247, 8.495, 7.765], [-0.001, 4.247, 7.765], [-0.001, 8.495, 7.765], [-4.254, 6.371, 7.66], [-4.254, 10.619, 7.66], [-0.006, 2.124, 7.66], [-0.006, 6.371, 7.66], [-0.006, 10.619, 7.66], [-2.124, 6.372, 9.612], [-2.124, 10.619, 9.612], [-6.372, 6.372, 9.612], [2.124, 6.372, 9.612], [-2.124, 2.124, 9.612], [-2.124, 4.248, 9.722], [-2.124, 8.496, 9.722], [-6.372, 4.248, 9.722], [2.124, 4.248, 9.722], [2.124, 8.496, 9.722], [-4.248, 4.248, 9.832], [-4.248, 8.496, 9.832], [0.0, 0.0, 9.832], [0.0, 4.248, 9.832], [0.0, 8.496, 9.832], [-4.246, 6.37, 11.475], [-4.248, 10.615, 11.493], [0.006, 2.11, 11.456], [-0.006, 6.391, 11.458], [-4.247, 2.125, 11.5], [-2.133, 6.353, 11.717], [-2.13, 10.604, 11.707], [-6.372, 6.36, 11.708], [2.114, 6.354, 11.689], [-2.127, 2.111, 11.697], [-2.145, 4.242, 11.812], [-2.095, 8.484, 11.818], [-6.39, 4.236, 11.819], [2.162, 4.234, 11.812], [2.127, 8.488, 11.811], [-4.19, 4.251, 13.64], [-4.304, 8.474, 13.651], [4.257, 8.482, 13.595], [0.019, 4.238, 13.751], [-0.026, 8.5, 13.606], [-4.243, 6.362, 13.578], [-4.25, 10.614, 13.581], [0.026, 2.147, 13.491], [-0.023, 6.322, 13.494], [-4.244, 2.11, 13.597], [-2.128, 6.392, 13.867], [-2.128, 10.613, 13.857], [-6.357, 6.316, 13.848], [2.106, 6.345, 13.797], [-2.101, 2.152, 13.816], [-1.934, 4.259, 15.627], [-2.223, 8.569, 15.583], [-6.326, 4.151, 15.584], [-6.434, 8.458, 15.668], [2.117, 8.504, 15.71], [-4.547, 4.31, 16.624], [-4.136, 8.431, 16.55], [-8.446, 4.14, 15.683], [0.056, 4.256, 16.09], [-0.094, 8.615, 15.684], [-4.252, 6.323, 15.726], [-4.446, 10.446, 15.694], [-0.043, 1.987, 15.56], [0.088, 6.513, 15.565], [0.172, 10.81, 15.717], [-6.278, 11.21, 17.983], [-4.052, 15.675, 18.036], [-6.512, 14.304, 17.968], [-8.878, 12.78, 17.791], [-4.504, 18.348, 18.033], [-7.167, 17.102, 18.019], [-9.513, 15.578, 18.134], [-11.786, 14.153, 18.105], [-7.165, 19.888, 18.031], [-9.923, 18.366, 18.05], [-3.92, 12.71, 17.802], [-1.398, 16.915, 18.112], [-4.829, 10.624, 20.413], [-2.704, 14.884, 20.448], [-5.178, 13.458, 20.369], [-7.632, 12.047, 20.374], [-3.044, 17.713, 20.407], [-5.528, 16.291, 20.394], [-7.974, 14.873, 20.414], [-10.427, 13.453, 20.39], [-5.859, 19.118, 20.435], [-8.366, 17.702, 20.432], [-10.874, 16.301, 20.395], [-8.679, 20.529, 20.455], [-6.229, 11.335, 22.812], [-4.105, 15.582, 22.812], [-6.583, 14.167, 22.812], [-9.06, 12.751, 22.812], [-4.459, 18.414, 22.812], [-6.937, 16.998, 22.812], [-9.414, 15.582, 22.812], [-11.892, 14.167, 22.812], [-7.291, 19.83, 22.812], [-9.768, 18.414, 22.812], [-3.751, 12.751, 22.812], [-1.627, 16.998, 22.812], [-4.813, 10.627, 25.143], [-2.689, 14.874, 25.143], [-5.167, 13.459, 25.143], [-7.645, 12.043, 25.143], [-3.043, 17.706, 25.143], [-5.521, 16.29, 25.143], [-7.999, 14.874, 25.143], [-10.476, 13.459, 25.143], [-5.875, 19.122, 25.143], [-8.353, 17.706, 25.143], [-10.83, 16.29, 25.143], [-8.707, 20.538, 25.143]]}, "structure_relaxed_by_DFT": {"cell_angstrom": [[4.248, 8.495, 0.0], [-8.495, 4.248, 0.0], [0.0, 0.0, 30.643]], "elements": ["Mo", "Mo", "Mo", "Mo", "Mo", "N", "N", "N", "N", "N", "Mo", "Mo", "Mo", "Mo", "Mo", "Mo", "Mo", "Mo", "Mo", "Mo", "N", "N", "N", "N", "N", "Mo", "Mo", "Mo", "Mo", "Mo", "Mo", "Mo", "Mo", "Mo", "Mo", "N", "N", "N", "N", "N", "Mo", "Mo", "Mo", "Mo", "Mo", "Mo", "Mo", "Mo", "Mo", "Mo", "N", "N", "N", "N", "N", "Mo", "Mo", "Mo", "Mo", "Mo", "Mo", "Mo", "Mo", "Mo", "Mo", "N", "N", "N", "N", "N", "Mo", "Mo", "Mo", "Mo", "Mo", "Mo", "Mo", "Mo", "Mo", "Mo", "N", "N", "N", "N", "N", "Mo", "Mo", "Mo", "Mo", "Mo", "Ta", "Ta", "Ta", "Ta", "Ta", "Ta", "Ta", "Ta", "Ta", "Ta", "Ta", "Ta", "Ta", "Ta", "Ta", "Ta", "Ta", "Ta", "Ta", "Ta", "Ta", "Ta", "Ta", "Ta", "Ta", "Ta", "Ta", "Ta", "Ta", "Ta", "Ta", "Ta", "Ta", "Ta", "Ta", "Ta", "Ta", "Ta", "Ta", "Ta", "Ta", "Ta", "Ta", "Ta", "Ta", "Ta", "Ta", "Ta"], "positions_angstrom": [[-4.236, 4.249, 5.77], [-4.236, 8.496, 5.77], [-8.483, 4.249, 5.77], [0.012, 4.249, 5.77], [0.012, 8.496, 5.77], [-4.248, 6.371, 5.5], [-4.248, 10.618, 5.5], [-0.001, 2.123, 5.5], [-0.001, 6.371, 5.5], [-0.001, 10.618, 5.5], [-2.124, 6.373, 5.861], [-2.124, 10.621, 5.861], [-6.372, 6.373, 5.861], [2.124, 6.373, 5.861], [-2.124, 2.125, 5.861], [-2.12, 4.246, 7.546], [-2.12, 8.494, 7.546], [-6.368, 4.246, 7.546], [-6.368, 8.494, 7.546], [2.127, 8.494, 7.546], [-4.248, 4.247, 7.765], [-4.248, 8.495, 7.765], [4.247, 8.495, 7.765], [-0.001, 4.247, 7.765], [-0.001, 8.495, 7.765], [-4.254, 6.371, 7.66], [-4.254, 10.619, 7.66], [-0.006, 2.124, 7.66], [-0.006, 6.371, 7.66], [-0.006, 10.619, 7.66], [-2.124, 6.372, 9.612], [-2.124, 10.619, 9.612], [-6.372, 6.372, 9.612], [2.124, 6.372, 9.612], [-2.124, 2.124, 9.612], [-2.124, 4.248, 9.722], [-2.124, 8.496, 9.722], [-6.372, 4.248, 9.722], [2.124, 4.248, 9.722], [2.124, 8.496, 9.722], [-4.248, 4.248, 9.832], [-4.248, 8.496, 9.832], [0.0, 0.0, 9.832], [0.0, 4.248, 9.832], [0.0, 8.496, 9.832], [-4.249, 6.372, 11.477], [-4.247, 10.618, 11.501], [0.009, 2.125, 11.478], [-0.012, 6.37, 11.477], [-4.252, 2.124, 11.5], [-2.136, 6.369, 11.733], [-2.126, 10.624, 11.707], [-6.363, 6.384, 11.732], [2.12, 6.371, 11.702], [-2.124, 2.132, 11.702], [-2.124, 4.252, 11.819], [-2.111, 8.491, 11.814], [-6.382, 4.258, 11.815], [2.128, 4.249, 11.816], [2.124, 8.498, 11.808], [-4.204, 4.246, 13.678], [-4.29, 8.502, 13.686], [4.248, 8.493, 13.568], [-0.004, 4.25, 13.66], [-0.007, 8.504, 13.57], [-4.249, 6.375, 13.574], [-4.252, 10.616, 13.58], [0.021, 2.147, 13.519], [-0.025, 6.354, 13.518], [-4.247, 2.134, 13.581], [-2.148, 6.385, 13.872], [-2.127, 10.622, 13.831], [-6.352, 6.358, 13.87], [2.099, 6.349, 13.811], [-2.103, 2.152, 13.813], [-1.968, 4.257, 15.644], [-2.212, 8.608, 15.581], [-6.299, 4.138, 15.576], [-6.516, 8.491, 15.649], [2.119, 8.499, 15.696], [-4.508, 4.314, 16.61], [-4.039, 8.434, 16.587], [-8.42, 4.141, 15.684], [0.004, 4.252, 16.066], [-0.089, 8.609, 15.683], [-4.252, 6.356, 15.768], [-4.442, 10.497, 15.716], [-0.039, 1.957, 15.614], [0.039, 6.543, 15.614], [0.183, 10.747, 15.718], [-6.288, 11.204, 17.945], [-4.018, 15.658, 17.997], [-6.478, 14.29, 17.943], [-8.855, 12.784, 17.815], [-4.505, 18.333, 17.996], [-7.154, 17.06, 18.029], [-9.508, 15.568, 18.086], [-11.759, 14.164, 18.083], [-7.119, 19.853, 18.013], [-9.906, 18.382, 18.023], [-3.911, 12.705, 17.816], [-1.367, 16.931, 18.043], [-4.797, 10.622, 20.362], [-2.689, 14.876, 20.393], [-5.166, 13.458, 20.335], [-7.605, 12.037, 20.335], [-3.007, 17.708, 20.364], [-5.516, 16.285, 20.362], [-7.972, 14.872, 20.361], [-10.417, 13.451, 20.359], [-5.835, 19.115, 20.39], [-8.355, 17.714, 20.4], [-10.849, 16.291, 20.359], [-8.663, 20.522, 20.402], [-6.209, 11.332, 22.711], [-4.085, 15.58, 22.711], [-6.563, 14.164, 22.711], [-9.041, 12.748, 22.711], [-4.439, 18.411, 22.711], [-6.917, 16.996, 22.711], [-9.395, 15.58, 22.711], [-11.873, 14.164, 22.711], [-7.271, 19.827, 22.711], [-9.749, 18.411, 22.711], [-3.731, 12.748, 22.711], [-1.607, 16.996, 22.711], [-4.793, 10.624, 25.041], [-2.669, 14.872, 25.041], [-5.147, 13.456, 25.041], [-7.625, 12.04, 25.041], [-3.023, 17.703, 25.041], [-5.501, 16.288, 25.041], [-7.979, 14.872, 25.041], [-10.457, 13.456, 25.041], [-5.855, 19.119, 25.041], [-8.333, 17.703, 25.041], [-10.811, 16.288, 25.041], [-8.687, 20.535, 25.041]]}, "notes_on_the_results": {"warnings": ["The ceramic's top, from which the height is taken, is at its highest N, and 0.72 Å above the bare face's. Of the atoms in its outer 1 Å, 3 of 5 N have risen by 0.18 to 0.73 Å, 6 of 10 Mo have risen by 0.12 to 0.18 Å and 2 of 5 N have sunk by 0.20 Å. The rest have kept their heights within 0.1 Å.", "The ceramic itself would cleave for less than the work of adhesion, at 4.60 J/m².", "By PET-MAD's energies of known phases, these two would react, by 0.42 eV an atom. This is their contact before any new phase has grown."]}, "run_times": ["search of a film's placings with PET-MAD (138 atoms): 133 s on 16 vCPUs (AMD EPYC).", "r²SCAN+rVV10 relaxation of a slab, 5 runs (48 to 138 atoms): 68 to 1,595 s each on 16 vCPUs (Intel Xeon)."]}